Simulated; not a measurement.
{"formula": "AgCl3", "space_group": "R-3m", "property": "refractive index and optical absorption", "method": {"name": "r²SCAN+rVV10 by independent particles, moved to HSE06's gap, without excitons, local fields, phonons or spin–orbit coupling", "program": "dft", "known_error": "In our tests on 54 crystals with direct gaps over 1.2 eV, it missed the refractive index measured below the gap by 3% on average, while Abbe numbers were about a quarter too high, and absorption near the edge was often only half the measured."}, "notes": ["The onsets share the error of HSE06's gap. In our one test on a compound with trivalent Cu, Ag or Au, the mixed-valent AgO, HSE06's gap was a few tenths of an eV narrower than the measured one, though it often overstates other metals' gaps between d levels.", "Coordinates of k are in the reciprocal axes of the conventional cell.", "The remaining notes are on the crystal's structure and ground state.", "DFT overbinds the Cl₃⁻ ion. In our test of the free ion, Cl⁻ and Cl₂ bind by 1.07 eV in CCSD(T), but by 1.50 in r²SCAN and 1.29 in HSE06. So a crystal that holds it can seem more stable than it is, by about that difference for each ion. In our tests on three salts of Br₃⁻ and I₃⁻, which are measured from the solid halogens, r²SCAN and HSE06 differed by under 0.1 eV, against 0.6 to 0.7 for those of F₃⁻."], "caution": "Some of these results are doubtful; see the notes after them.", "values": {"refractive_index_at_long_wavelengths": 2.35, "electronic_permittivity": 5.51, "refractive_index_at_589_nm": 2.73, "refractive_index_at_589_nm_by_polarisation": {"across c": 1.92, "along c": 3.88}, "birefringence_at_long_wavelengths": 1.345, "birefringence_at_589_nm": 1.955, "abbe_number": null, "onset_of_direct_absorption_at_1_per_μm_eV": 2.16, "onset_above_band_gap_eV": 0.46, "onset_of_direct_absorption_at_10_per_μm_eV": 2.76, "direct_absorption_at_589_nm_per_μm": 0.81, "efficiency_of_an_ideal_solar_cell_0.5_μm_thick_by_direct_absorption_percent": 17.2}, "structure": {"cell": {"a": 3.948, "c": 22.514}, "sites": [["Ag", "3a", 0, 0, 0], ["Cl", "3b", 0, 0, 0.5], ["Cl", "6c", 0, 0, 0.3975]], "relaxed_in": "r²SCAN+rVV10", "starting_structure": "a calculated one from the Open Quantum Materials Database"}, "ground_state": {"method": "r²SCAN+rVV10", "program": "dft", "energy_above_hull_meV_per_atom": 105, "magnetic_order": "none"}, "notes_on_the_results": {"notes": ["Every transition is moved up by 0.94 eV, which makes the least direct gap 1.70 eV, as in HSE06. That is also its band gap.", "The transition across r²SCAN+rVV10's least direct gap, at the zone-boundary point k = (0, 0, 1.5), is forbidden or nearly so: its Kane energy 2|p|²/m is under 0.01 eV. The first transition at that point whose mean Kane energy is 1 eV or more lies 2.19 eV higher.", "Direct absorption that is under 1 per μm, but can still matter in a thick piece, begins at the least direct gap of 1.70 eV.", "Some polarisation reaches 1 per μm at 2.09 eV, and at 2.18 eV all of them do, a spread of 0.10 eV. By axis, it is first reached at 2.09 eV across c and 2.18 eV along c.", "Up to 9 eV, the mean ε₂, smoothed by 0.1 eV, has peaks of 12 at 3.0 eV, 5.6 at 3.9 eV, 2.7 at 6.1 eV and 2.4 at 8.0 eV.", "Light of 589 nm lies above the direct gap, so the index there is the real part of a complex one, which we haven't tested and which can change fast with the wavelength. The mean index rises by 0.4966 from 656 to 486 nm, for an Abbe number of 3.5, which doesn't count, since the crystal absorbs at or near those wavelengths.", "Sunlight (AM1.5G) offers 22.6 mA/cm² above the band gap of 1.70 eV, of which a film 500 nm thick on a mirror, with no reflection at its front, absorbs 13.5. With only the radiative loss of a perfect absorber with that gap, a film's efficiency would be 17.2%. That is as uncertain as the absorption near the edge.", "The shift exceeds the gap that it corrects, so the strength of the absorption near the edge is uncertain. Local fields, which are strong in a molecule or a molecular ion, would lower the index most along its bonds, and can halve the birefringence.", "In hindsight, the test on AgO probably shows no error of HSE06's.", "The remaining notes are on the crystal's structure and ground state.", "Another structure of this formula, one built by analogy with a form of AuCl₃, in space group P2_1/c, lies 25 meV per atom below the crystal.", "At its size, the gap in r²SCAN+rVV10 is typically 20 to 40% too narrow, by our tests, and can be under half the real one."]}, "run_times": {"this_property": ["HSE06 single point with band energies (4 atoms, 196 k-points, bands at 2 k-points): 14 s on 16 vCPUs (Intel Xeon).", "r²SCAN+rVV10 single point with independent-particle optics (4 atoms, 392 k-points, 40 bands, k·p interpolation between the k-points): 27 s on 4 vCPUs (Intel Xeon).", "r²SCAN+rVV10 single point with independent-particle optics (4 atoms, 392 k-points, 1 k-point for the optics, 7 empty bands): 16 s on 4 vCPUs (Intel Xeon).", "Together these used 6.6 vCPU-minutes."]}}